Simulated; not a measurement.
{"series": "CCHCHCC* → CHCHC* + C2*, on the clean faces of conductors", "what_changes": "the face", "about": "These values are gathered from the members' own records, and the series may have further members that aren't given here. A pair of members is compared in the methods that have both. The methods disagree on it if two put it in opposite orders, each by more than any stated margin, and it's otherwise too close to tell if one is within that margin. Signs are counted likewise. A percentage is null where the mean size is within the margin. Agreement between methods doesn't show that they're right.", "quantities": [{"quantity": "the reaction's energy, in eV", "methods_and_checks": ["Plane-wave PAW DFT. rev-vdW-DF2 made the structures and vibrations, from starts that learned potentials proposed, and r²SCAN+rVV10, optB88-vdW and RPBE are single points on those structures. optB88-vdW is close kin to rev-vdW-DF2, so their agreement shows little, and RPBE has no dispersion, so it binds large fragments too weakly. A star marks what is adsorbed. Each fragment is alone in its cell on a clean face, where a film that grows is crowded and rough. Energies are electronic, with no zero-point energy unless they say so. Against 9 binding energies of H, O and small molecules on Ru, Rh and Ir, derived from measurements, the mean absolute error was 0.33 eV (29% of the mean size) in rev-vdW-DF2, 0.49 (43%) in r²SCAN+rVV10, 0.33 (29%) in optB88-vdW and 0.29 (25%) in RPBE. In rev-vdW-DF2, all of them were too strong. RPBE's error is mostly that of NH₃ and two alkanes, which it binds too weakly or not at all. In rev-vdW-DF2, 7 differences between them of over 0.2 eV (0.61 on average) were 25% off, and 100% had the right sign. So rev-vdW-DF2 missed our pass mark (0.2 eV and 25%, with differences under 50% off and 85% right in sign). Trends between faces are barely tested. No measured case had a halogen, a precursor or a large ligand, or was on Mo or a compound."], "members": [{"member": "Al₃Sc(111)", "note": "C2* moves an atom of the slab by 0.87 Å, so it doesn't simply lie on the face as that was cut.", "rev-vdW-DF2": -0.11, "r²SCAN+rVV10": -0.17, "optB88-vdW": -0.18, "RPBE": 0.28}, {"member": "D0₂₃-ZrAl₃(110)", "rev-vdW-DF2": 0.45, "r²SCAN+rVV10": 0.57, "optB88-vdW": 0.47, "RPBE": 0.48}, {"member": "Mo(321)", "rev-vdW-DF2": -0.25, "r²SCAN+rVV10": -0.33, "optB88-vdW": -0.28, "RPBE": -0.39}, {"member": "Ru(10-15)", "rev-vdW-DF2": -0.22, "r²SCAN+rVV10": -0.36, "optB88-vdW": -0.21, "RPBE": -0.25}, {"member": "RuAl(100)", "rev-vdW-DF2": 0.59, "r²SCAN+rVV10": 0.52, "optB88-vdW": 0.49, "RPBE": 0.46}, {"member": "ScSi(010)", "rev-vdW-DF2": -0.15, "r²SCAN+rVV10": -0.25, "optB88-vdW": -0.23, "RPBE": -0.22}, {"member": "Ti₅Si₃(0001)", "note": "CCHCHCC* has no spin in r²SCAN+rVV10, which would make the slab a stronger magnet. Its energy includes rev-vdW-DF2's change with spin less the clean slab's, of -0.01 eV. CHCHC* has no spin in r²SCAN+rVV10, which would make the slab a stronger magnet. Its energy includes rev-vdW-DF2's change with spin less the clean slab's, of -0.02 eV. CHCHC* had the program's warning on its electronic state: unconfirmed state. C2* has no spin in r²SCAN+rVV10, which would make the slab a stronger magnet. Its energy includes rev-vdW-DF2's change with spin less the clean slab's, of -0.02 eV. C2* had the program's warning on its electronic state: unconfirmed state. C2* has an atom of C sunk below the slab's outer ones, and lies 0.93 eV in rev-vdW-DF2 under its lowest pose without that. Sites under a face weren't sought, so another face's or fragment's may have been missed.", "rev-vdW-DF2": -2.31, "r²SCAN+rVV10": -2.46, "optB88-vdW": -2.28, "RPBE": -1.91}, {"member": "η₂-CuAl(001)", "rev-vdW-DF2": 1.23, "r²SCAN+rVV10": 1.22, "optB88-vdW": 1.21, "RPBE": 1.42}], "agreement": {"margin": 0.05, "all methods but RPBE": {"on_each_member's_sign": {"agree": 8, "disagree": 0}, "on_each_pair's_order": {"agree": 22, "disagree": 0, "too_close_to_tell": 6}}, "all methods": {"on_each_member's_sign": {"agree": 7, "disagree": 1}, "on_each_pair's_order": {"agree": 22, "disagree": 0, "too_close_to_tell": 6}}, "r²SCAN+rVV10 against rev-vdW-DF2": {"on_each_member's_sign": {"agree": 8, "disagree": 0}, "on_each_pair's_order": {"agree": 25, "disagree": 0, "too_close_to_tell": 3}, "mean_difference": -0.0612, "mean_absolute_difference_as_percent_of_the_mean_size": 13.7, "mean_absolute_difference_in_changes_between_members_as_percent_of_their_mean_size": 8.6}, "optB88-vdW against rev-vdW-DF2": {"on_each_member's_sign": {"agree": 8, "disagree": 0}, "on_each_pair's_order": {"agree": 22, "disagree": 0, "too_close_to_tell": 6}, "mean_difference": -0.03, "mean_absolute_difference_as_percent_of_the_mean_size": 6.8, "mean_absolute_difference_in_changes_between_members_as_percent_of_their_mean_size": 5.3}, "RPBE against rev-vdW-DF2": {"on_each_member's_sign": {"agree": 7, "disagree": 1}, "on_each_pair's_order": {"agree": 24, "disagree": 0, "too_close_to_tell": 4}, "mean_difference": 0.08, "mean_absolute_difference_as_percent_of_the_mean_size": 26.0, "mean_absolute_difference_in_changes_between_members_as_percent_of_their_mean_size": 23.3}}}, {"quantity": "the barrier, as the rise from the reactants to the highest of them, the top and the products, in eV", "methods_and_checks": ["Plane-wave PAW DFT. rev-vdW-DF2 made the structures and vibrations, from starts that learned potentials proposed, and r²SCAN+rVV10, optB88-vdW and RPBE are single points on those structures. optB88-vdW is close kin to rev-vdW-DF2, so their agreement shows little, and RPBE has no dispersion, so it binds large fragments too weakly. A star marks what is adsorbed. Each fragment is alone in its cell on a clean face, where a film that grows is crowded and rough. Energies are electronic, with no zero-point energy unless they say so. Against 15 barriers of small molecules on Ru, Rh, Ir and NiAl, derived from measurements (three are those of functionals that match molecular beams, one of them RPBE), the mean absolute error was 0.41 eV (46% of the mean size) in rev-vdW-DF2, 0.50 (55%) in r²SCAN+rVV10, 0.35 (39%) in optB88-vdW and 0.16 (18%) in RPBE. On average rev-vdW-DF2 put the 7 from the gas 0.56 eV (77%) too low, the 5 splittings on the surface 0.29 eV (31%) too low and the 3 recombinations 0.28 eV (22%) too high. In rev-vdW-DF2, 29 differences between them of over 0.2 eV (0.87 on average) were 58% off, and 86% had the right sign. So rev-vdW-DF2 missed our pass mark (0.2 eV and 25%, with differences under 50% off and 85% right in sign). RPBE met it. Trends between faces are barely tested. No measured case had a halogen, a precursor or a large ligand, or was on Mo or a silicide."], "members": [{"member": "Al₃Sc(111)", "note": "C2* moves an atom of the slab by 0.87 Å, so it doesn't simply lie on the face as that was cut. The top moves an atom of the slab by 0.94 Å, so it doesn't simply lie on the face as that was cut.", "rev-vdW-DF2": 0.94, "r²SCAN+rVV10": 1.05, "optB88-vdW": 0.87, "RPBE": 1.38}, {"member": "D0₂₃-ZrAl₃(110)", "rev-vdW-DF2": 1.45, "r²SCAN+rVV10": 1.63, "optB88-vdW": 1.5, "RPBE": 1.58}, {"member": "Mo(321)", "rev-vdW-DF2": 1.08, "r²SCAN+rVV10": 1.18, "optB88-vdW": 1.02, "RPBE": 1.03}, {"member": "Ru(10-15)", "rev-vdW-DF2": 0.94, "r²SCAN+rVV10": 0.95, "optB88-vdW": 0.94, "RPBE": 0.97}, {"member": "RuAl(100)", "rev-vdW-DF2": 1.06, "r²SCAN+rVV10": 1.0, "optB88-vdW": 0.99, "RPBE": 1.04}, {"member": "ScSi(010)", "rev-vdW-DF2": 0.96, "r²SCAN+rVV10": 0.96, "optB88-vdW": 0.95, "RPBE": 1.0}, {"member": "Ti₅Si₃(0001)", "note": "CCHCHCC* has no spin in r²SCAN+rVV10, which would make the slab a stronger magnet. Its energy includes rev-vdW-DF2's change with spin less the clean slab's, of -0.01 eV. CHCHC* has no spin in r²SCAN+rVV10, which would make the slab a stronger magnet. Its energy includes rev-vdW-DF2's change with spin less the clean slab's, of -0.02 eV. CHCHC* had the program's warning on its electronic state: unconfirmed state. C2* has no spin in r²SCAN+rVV10, which would make the slab a stronger magnet. Its energy includes rev-vdW-DF2's change with spin less the clean slab's, of -0.02 eV. C2* had the program's warning on its electronic state: unconfirmed state. C2* has an atom of C sunk below the slab's outer ones, and lies 0.93 eV in rev-vdW-DF2 under its lowest pose without that. Sites under a face weren't sought, so another face's or fragment's may have been missed. The top has no spin in r²SCAN+rVV10, which would make the slab a stronger magnet. Its energy includes rev-vdW-DF2's change with spin less the clean slab's, of -0.03 eV. The top had the program's warning on its electronic state: unconfirmed state.", "rev-vdW-DF2": 1.01, "r²SCAN+rVV10": 1.08, "optB88-vdW": 1.05, "RPBE": 1.03}, {"member": "η₂-CuAl(001)", "rev-vdW-DF2": 1.68, "r²SCAN+rVV10": 1.72, "optB88-vdW": 1.76, "RPBE": 2.07}], "agreement": {"margin": 0.05, "all methods but RPBE": {"on_each_member's_sign": {"agree": 8, "disagree": 0}, "on_each_pair's_order": {"agree": 17, "disagree": 2, "too_close_to_tell": 9}}, "all methods": {"on_each_member's_sign": {"agree": 8, "disagree": 0}, "on_each_pair's_order": {"agree": 15, "disagree": 5, "too_close_to_tell": 8}}, "r²SCAN+rVV10 against rev-vdW-DF2": {"on_each_member's_sign": {"agree": 8, "disagree": 0}, "on_each_pair's_order": {"agree": 18, "disagree": 0, "too_close_to_tell": 10}, "mean_difference": 0.0562, "mean_absolute_difference_as_percent_of_the_mean_size": 6.3, "mean_absolute_difference_in_changes_between_members_as_percent_of_their_mean_size": 31.1}, "optB88-vdW against rev-vdW-DF2": {"on_each_member's_sign": {"agree": 8, "disagree": 0}, "on_each_pair's_order": {"agree": 19, "disagree": 0, "too_close_to_tell": 9}, "mean_difference": -0.005, "mean_absolute_difference_as_percent_of_the_mean_size": 4.2, "mean_absolute_difference_in_changes_between_members_as_percent_of_their_mean_size": 24.1}, "RPBE against rev-vdW-DF2": {"on_each_member's_sign": {"agree": 8, "disagree": 0}, "on_each_pair's_order": {"agree": 16, "disagree": 3, "too_close_to_tell": 9}, "mean_difference": 0.122, "mean_absolute_difference_as_percent_of_the_mean_size": 12.3, "mean_absolute_difference_in_changes_between_members_as_percent_of_their_mean_size": 71.5}}}]}